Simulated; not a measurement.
{"property": "core-level binding energies and their shifts (XPS)", "surface": "bare RuAl(110)", "species": "ZnEt2 (diethylzinc), after a reaction on the surface. It is split into C2H5Zn (bonded to the surface's Ru) and C2H5 (bonded to the surface's Ru). Within the adsorbate 1 Zn–C bond opened.", "structure_from": "r²SCAN+rVV10 in our DFT code relaxed it, after a search with a learned potential. That search was for the whole adsorbate and met this product on the way, so other products may lie lower, and the barrier to it wasn't calculated. In that functional it lies at -2.79 eV from the clean slab and the free adsorbate.", "series": ["Core levels of the products of the adsorption of ZnEt2 on bare silicides and aluminides, changing the compound"], "slab": "The slab was cut from the bulk crystal, with 4 atomic layers. The lowest 2 are held at the bulk's places. Here its cell has 32 Ru, 32 Al, Zn, 4 C and 10 H in all, on 1.00 nm², which makes 1.00 of the added species per nm².", "definition": "A binding energy is the energy that takes one electron out of that atom's core shell, with the other electrons relaxed and the nuclei held, as in the main line of an X-ray photoelectron spectrum (XPS). It counts from the Fermi level. For a shift from a gas, the clean face's work function is added. A shift is this line less the other, so that a positive one is a higher binding energy. Its initial-state part is the change in the depth of the shell's Kohn–Sham level without a hole, and its final-state part is the rest, which is negative where the hole is better screened. Satellites, multiplets and vibrations are left out.", "method": "Plane-wave PAW DFT in VASP 6.6.1, in r²SCAN, RPBE and PBEsol, all on that one structure, with a cutoff of 450 eV, real-space projectors, Gaussian smearing of 0.15 eV, a Γ-centred 3×3 mesh, and the Coulomb kernel cut off across the vacuum. The PAW files are Ru, Al_GW, Zn, C and H. Each energy is the difference of two self-consistent total energies, with and without the hole (ΔSCF). The hole is spherical and has no spin, and the rest of the core is frozen. The runs have no spin. The electron goes to the Fermi level. Our own classical correction, for a charge and its mirror image with the calculated dipole, takes out the repulsion of the hole's periodic images. Charges are Bader's, from critic2, and count the hole's own. They're only a rough guide to a shift, since a hole makes its atom's basin swell, and the border between two atoms of one element moves easily. So a species' gain of Bader electrons overstates what the hole draws from the slab, most of all where its atom is bonded to the surface. A bond here is a distance within about 0.4 Å of the sum of two covalent radii.", "scale": "The calculation gives only differences, so each functional is made to match one measured line of each element, which no shift depends on: Zn 2p3/2 at 1021.8 eV from the Fermi level in zinc (as given by the X-Ray Data Booklet); C 1s at 290.84 eV in CH4 gas (as given by Wang and Chong, 2025); Ru 3d5/2 at 280 eV from the Fermi level in ruthenium (as given by the X-Ray Data Booklet); Al 2p3/2 at 72.7 eV from the Fermi level in aluminium (as given by Preobrajenski et al., 2021).", "known_errors": "Our lab check was on faces of metals, clean and with atoms or small molecules. r²SCAN missed 19 measured shifts of the substrate's own top atoms by 0.07 eV on average, or 20% of their mean size (RPBE by 0.06 eV and PBEsol by 0.06 eV), and by 0.1 at most, and had the right sign in 15 of the 15 of 0.2 eV or more. It missed 34 binding energies by 0.20 eV on average, or 0.05% (RPBE by 0.26 eV and PBEsol by 0.27 eV), and by 0.7 at most. In a change of those from one species or surface to another it missed by 0.29 eV, or 23% of the changes' mean size. That met our own marks. It had no case like this one, with such a species on this sort of substrate, so these values' errors may be larger. The scale of Zn, Ru and Al is set in a metallic crystal, and carries over to other materials less well. On such scales r²SCAN's binding energies of gases were off from measurements by -0.1 to +0.1 eV for Sn, -1.2 to -0.3 eV for Ti, -1.1 to -0.3 eV for Cr, +0.3 to +0.4 eV for Fe and +0.2 to +0.9 eV for Co (at most 0.3%), and no other element was tested. A distance between such a line and another element's has that error too, and shifts between like compounds should be surer. On the molecules by which we chose the PAW files, r²SCAN's shifts differed on average from those of all-electron PySCF, whose whole core relaxes, by 0.14 eV for Zn (6%; 3 molecules; 0.29 eV in the final-state part alone), 0.05 eV for C (1%; 10 molecules; 0.03 eV in the final-state part alone), 0.34 eV for Ru (5%; 3 molecules; 0.07 eV in the final-state part alone) and 0.15 eV for Al (6%; 6 molecules; 0.09 eV in the final-state part alone). In tests on Al, Cu or Ru, a line moved by 0.02 eV on average and 0.07 at most with the holes twice as far apart, at the same coverage (6 holes, in PBEsol); by 0.01 eV on average and 0.02 at most with a finer k-mesh (6 holes, in PBEsol); by 0.04 eV on average and 0.14 at most with a cutoff of 600 eV and exact projectors (6 holes, in r²SCAN). At the top of a tall species the holes' distance moved one by 0.11 eV. No thicker slab of a metal was tested. No shift of a surface species from a free molecule was checked against measurements, and such a one also has the error of the face's vacuum level. The lines are for this coverage, and include the field of the species in the other cells. In three PBEsol tests outside metals, a quarter of the coverage moved a line by 0.14 to 0.37 eV, or 14 to 27% of the species' change to the vacuum level. A line also depends on its structure: bonds 0.02 Å shorter moved one molecule's Hf 4f by 0.22 eV.", "substrate": {"about": "Its own lines are of a hole in a supercell of 128 atoms of the bulk crystal, at the slab's calculated lattice. The scales' crystals have lattices of their own, so even a pure metal's line can differ a little from the one that sets its scale.", "binding_energy_eV": {"Ru 3d5/2": {"r²SCAN": 278.67, "RPBE": 278.71, "PBEsol": 278.68}, "Al 2p3/2": {"r²SCAN": 71.62, "RPBE": 71.71, "PBEsol": 71.67}}, "clean_face's_work_function_eV": {"r²SCAN": 4.75, "RPBE": 4.58, "PBEsol": 4.8}, "work_function_with_the_species_in_r²SCAN_eV": 4.25}, "lines": [{"line": "Zn 2p3/2", "atom": "Zn1", "which_is": "Zn in C2H5Zn, bonded to C, and to 2 Ru of the surface", "atoms_like_it_with_itself": 1, "bond_lengths_ang": {"C": [1.96], "surface Ru": [2.5, 2.56]}, "height_over_the_clean_face's_outermost_heavy_atom_ang": 2.0, "binding_energy_eV": {"r²SCAN": 1020.83, "RPBE": 1020.88, "PBEsol": 1020.87}, "shifts": [{"from": "free ZnEt2's Zn bonded to 2 C", "eV": {"r²SCAN": -2.84, "RPBE": -2.82, "PBEsol": -2.69}, "initial-state_part_in_r²SCAN_eV": 0.48, "final-state_part_in_r²SCAN_eV": -3.32}], "in_r²SCAN": {"bader_charge_without_and_with_the_hole_e": [0.39, 0.67], "species'_gain_of_bader_electrons_with_the_hole": 0.79, "correction_for_the_hole's_images_already_included_eV": 0.0}}, {"line": "C 1s", "atom": "C2", "which_is": "C in C2H5, bonded to 2 H and C, and to 2 Ru of the surface", "atoms_like_it_with_itself": 1, "bond_lengths_ang": {"H": [1.1, 1.16], "C": [1.5], "surface Ru": [2.21, 2.3]}, "height_over_the_clean_face's_outermost_heavy_atom_ang": 1.8, "binding_energy_eV": {"r²SCAN": 284.68, "RPBE": 284.71, "PBEsol": 284.8}, "shifts": [{"from": "free ZnEt2's C bonded to 2 H, C and Zn", "eV": {"r²SCAN": -0.03, "RPBE": -0.15, "PBEsol": -0.01}, "initial-state_part_in_r²SCAN_eV": 2.94, "final-state_part_in_r²SCAN_eV": -2.97}], "in_r²SCAN": {"bader_charge_without_and_with_the_hole_e": [-0.38, -1.19], "species'_gain_of_bader_electrons_with_the_hole": 0.75, "correction_for_the_hole's_images_already_included_eV": 0.0}}, {"line": "C 1s", "atom": "C3", "which_is": "C in C2H5, bonded to 3 H and C, and to Ru of the surface", "atoms_like_it_with_itself": 1, "bond_lengths_ang": {"H": [1.09, 1.09, 1.19], "C": [1.5], "surface Ru": [2.36]}, "height_over_the_clean_face's_outermost_heavy_atom_ang": 2.5, "binding_energy_eV": {"r²SCAN": 285.12, "RPBE": 285.11, "PBEsol": 285.13}, "shifts": [{"from": "free ZnEt2's C bonded to 3 H and C", "eV": {"r²SCAN": -0.5, "RPBE": -0.64, "PBEsol": -0.48}, "initial-state_part_in_r²SCAN_eV": 2.37, "final-state_part_in_r²SCAN_eV": -2.87}], "in_r²SCAN": {"bader_charge_without_and_with_the_hole_e": [-0.09, -1.1], "species'_gain_of_bader_electrons_with_the_hole": 0.62, "correction_for_the_hole's_images_already_included_eV": -0.02}}, {"line": "C 1s", "atom": "C4", "which_is": "C in C2H5Zn, bonded to 2 H, C and Zn", "atoms_like_it_with_itself": 1, "bond_lengths_ang": {"H": [1.09, 1.09], "C": [1.53], "Zn": [1.96]}, "height_over_the_clean_face's_outermost_heavy_atom_ang": 3.9, "binding_energy_eV": {"r²SCAN": 283.16, "RPBE": 283.27, "PBEsol": 283.33}, "shifts": [{"from": "free ZnEt2's C bonded to 2 H, C and Zn", "eV": {"r²SCAN": -1.55, "RPBE": -1.58, "PBEsol": -1.49}, "initial-state_part_in_r²SCAN_eV": 0.74, "final-state_part_in_r²SCAN_eV": -2.29}], "in_r²SCAN": {"bader_charge_without_and_with_the_hole_e": [-0.3, -1.11], "species'_gain_of_bader_electrons_with_the_hole": 0.7, "correction_for_the_hole's_images_already_included_eV": -0.14}}, {"line": "C 1s", "atom": "C5", "which_is": "C in C2H5Zn, bonded to 3 H and C", "atoms_like_it_with_itself": 1, "bond_lengths_ang": {"H": [1.09, 1.09, 1.1], "C": [1.53]}, "height_over_the_clean_face's_outermost_heavy_atom_ang": 4.1, "doubt": "The hole draws much of an electron from the slab, although it lies over 4 Å above the surface. That state may be weak in a spectrum, whose main line would then lie higher.", "binding_energy_eV": {"r²SCAN": 284.38, "RPBE": 284.45, "PBEsol": 284.4}, "shifts": [{"from": "free ZnEt2's C bonded to 3 H and C", "eV": {"r²SCAN": -1.24, "RPBE": -1.3, "PBEsol": -1.21}, "initial-state_part_in_r²SCAN_eV": 0.59, "final-state_part_in_r²SCAN_eV": -1.83}], "in_r²SCAN": {"bader_charge_without_and_with_the_hole_e": [0.06, -1.1], "species'_gain_of_bader_electrons_with_the_hole": 0.57, "correction_for_the_hole's_images_already_included_eV": -0.18}}, {"line": "Ru 3d5/2", "atom": "Ru6", "which_is": "surface Ru bonded to H, 6 Al and 4 Ru, and to 2 C of the species", "atoms_like_it_with_itself": 1, "bond_lengths_ang": {"H": [1.83], "Al": [2.57, 2.61, 2.61, 2.65, 2.7, 2.75], "Ru": [2.89, 3.01, 3.09, 3.17], "species C": [2.21, 2.36]}, "height_over_the_clean_face's_outermost_heavy_atom_ang": 0.2, "binding_energy_eV": {"r²SCAN": 279.15, "RPBE": 279.16, "PBEsol": 279.14}, "shifts": [{"from": "the substrate's own line", "eV": {"r²SCAN": 0.48, "RPBE": 0.45, "PBEsol": 0.45}, "initial-state_part_in_r²SCAN_eV": 0.53, "final-state_part_in_r²SCAN_eV": -0.05}], "in_r²SCAN": {"bader_charge_without_and_with_the_hole_e": [-1.33, -1.23], "correction_for_the_hole's_images_already_included_eV": 0.0}}, {"line": "Ru 3d5/2", "atom": "Ru7", "which_is": "surface Ru bonded to H, 6 Al and 4 Ru, and to C of the species", "atoms_like_it_with_itself": 1, "bond_lengths_ang": {"H": [1.91], "Al": [2.53, 2.58, 2.58, 2.59, 2.65, 2.65], "Ru": [2.89, 3.0, 3.03, 3.04], "species C": [2.3]}, "height_over_the_clean_face's_outermost_heavy_atom_ang": 0.1, "binding_energy_eV": {"r²SCAN": 278.75, "RPBE": 278.78, "PBEsol": 278.77}, "shifts": [{"from": "the substrate's own line", "eV": {"r²SCAN": 0.08, "RPBE": 0.08, "PBEsol": 0.08}, "initial-state_part_in_r²SCAN_eV": 0.16, "final-state_part_in_r²SCAN_eV": -0.08}], "in_r²SCAN": {"bader_charge_without_and_with_the_hole_e": [-1.62, -1.47], "correction_for_the_hole's_images_already_included_eV": 0.0}}, {"line": "Ru 3d5/2", "atom": "Ru8", "which_is": "surface Ru bonded to 6 Al and 4 Ru, and to Zn of the species", "atoms_like_it_with_itself": 2, "bond_lengths_ang": {"Al": [2.55, 2.56, 2.58, 2.58, 2.59, 2.6], "Ru": [2.91, 2.94, 2.98, 3.11], "species Zn": [2.56]}, "height_over_the_clean_face's_outermost_heavy_atom_ang": 0.0, "binding_energy_eV": {"r²SCAN": 278.52, "RPBE": 278.56, "PBEsol": 278.56}, "shifts": [{"from": "the substrate's own line", "eV": {"r²SCAN": -0.14, "RPBE": -0.14, "PBEsol": -0.13}, "initial-state_part_in_r²SCAN_eV": -0.06, "final-state_part_in_r²SCAN_eV": -0.08}], "in_r²SCAN": {"bader_charge_without_and_with_the_hole_e": [-1.83, -1.66], "range_of_the_like_atoms'_initial-state_shifts_from_this_one_eV": [0.0, 0.12], "correction_for_the_hole's_images_already_included_eV": 0.0}}], "agreement_of_the_functionals": {"shifts_whose_sign_they_agree_on": 6, "shifts_whose_sign_they_disagree_on": 0, "other_shifts_within_0.1_eV_of_zero_in_one_or_more": 2, "their_mean_span": "0.08 eV, or 10% of the shifts' mean size"}, "clean_face's_top_atoms'_binding_energies_in_r²SCAN_eV": ["Ru bonded to 6 Al and 4 Ru, 0.0 Å deep: 278.53", "Ru bonded to 8 Al and 6 Ru, 2.1 Å deep: 278.81"], "structure": {"about": "In Å, with z along the outward normal. The atoms with lines are numbered, and the rest of the species and the slab's nearest atoms follow.", "cell_ang": [[11.907, 0.0, 0.0], [-5.954, 8.42, 0.0], [0.0, 0.0, 22.0]], "atoms": ["Zn1 0.00 0.00 0.00", "C2 -0.01 -3.69 -0.21", "C3 -1.03 -4.50 0.52", "C4 -0.44 -0.25 1.90", "C5 -1.89 -0.68 2.10", "Ru6 -1.49 -4.22 -1.77", "Ru7 1.40 -4.30 -1.92", "Ru8 -1.59 -0.02 -2.01", "H -0.66 -5.47 0.87", "H -1.51 -3.95 1.33", "H -1.99 -4.81 -0.11", "H 1.05 -4.14 -0.06", "H 0.05 -2.68 0.21", "H -2.12 -1.61 1.57", "H -2.13 -0.84 3.16", "H -2.59 0.07 1.72", "H -0.24 0.70 2.40", "H 0.26 -0.98 2.31", "Al -0.03 -2.08 -2.05", "Ru 1.53 -0.03 -1.98", "Al 2.90 -6.34 -1.99", "Al -3.03 -0.05 -4.12", "Al -3.01 -2.16 -2.00", "Al -0.05 -4.27 -4.06", "Al 2.92 -2.21 -2.00", "Al -0.02 2.05 -2.00", "Al -0.05 -6.43 -2.06", "Al -0.03 -0.05 -4.09", "Al -2.99 -6.34 -2.03", "Al 2.94 -4.27 -4.08", "Al -2.99 -4.25 -4.07", "Ru -4.50 -0.07 -2.01", "Ru -1.52 2.05 -4.10", "Ru -1.52 -2.16 -4.08", "Ru 1.45 -6.36 -4.10", "Ru -4.49 -4.27 -2.00", "Ru 4.43 -4.28 -1.99", "Ru 1.45 -2.17 -4.10", "Ru -1.53 -6.36 -4.10"]}, "run_times": ["the ground state of a slab in VASP, in PBEsol and then RPBE and then r²SCAN (79 atoms): 970 s on 16 vCPUs (AMD EPYC).", "a core hole of a slab in VASP, in PBEsol and then RPBE and then r²SCAN, 8 runs (79 atoms): 718 to 1,183 s each on 16 vCPUs (AMD EPYC, Intel Xeon)."]}